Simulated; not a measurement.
{"series": "on hydroxylated β-Ga₂O₃(010), with 5.8 terminal OH and 5.8 bridging OH per nm²: M(NMe₂)₄ binds at O–H and loses NMe₂ as HNMe₂", "what_changes": "the central atom M", "about": "These values are gathered from the members' own records, and the series may have further members that aren't given here. A pair of members is compared in the methods that have both. The methods disagree on it if two put it in opposite orders, each by more than any stated margin, and it's otherwise too close to tell if one is within that margin. Signs are counted likewise. A percentage is null where the mean size is within the margin. Agreement between methods doesn't show that they're right.", "quantities": [{"quantity": "the saddle's energy from the gas, in eV", "methods_and_checks": ["Plane-wave PAW DFT on slabs in the DFT code, with no zero-point terms. A learned potential proposed the structures, r²SCAN+rVV10 converged them, and any other method is a single point on those. This sort of step missed our check against measurements. Against 4 measured apparent activation energies, of silanes with silica's OH and of water with Al–CH₃, with zero-point terms added, r²SCAN+rVV10 was off by 0.27 eV on average (31% of their mean size), and too low in 2. On the same structures the error was 0.26 eV (30%) in HSE06-D3(BJ), 0.28 eV (33%) in rev-vdW-DF2, 0.48 eV (56%) in RPBE. Of 5 differences over 0.3 eV between those cases, r²SCAN+rVV10 had the right sign in 3, and was off by 0.45 eV (55%) on average. One reference was measured in supercritical CO₂, and one is our slope through two measured rates. No barrier of a metal precursor, or on a nitride, was checked. As a rough test of energies, one molecule's ligand exchanges in r²SCAN+rVV10 released this share of a whole cycle's measured heat, which includes the film's condensation: 72% for Al₂O₃. RPBE has no dispersion term, so can put a state that dispersion binds, as it does a large adsorbed molecule, far too high. The methods' agreement is therefore also counted without it."], "members": [{"member": "Hf", "note": "Its own record lists a doubt. Its largest rise ends at a product far above its lowest.", "r²SCAN+rVV10": -1.74, "HSE06-D3(BJ)": -1.62, "rev-vdW-DF2": -1.37, "RPBE": 1.06}, {"member": "Ti", "note": "Its own record lists a doubt.", "r²SCAN+rVV10": -1.1, "HSE06-D3(BJ)": -0.98, "rev-vdW-DF2": -0.86, "RPBE": 1.29, "ωB97M-V": -0.94}, {"member": "Zr", "note": "Its own record lists a doubt. Its largest rise ends at a product far above its lowest.", "r²SCAN+rVV10": -1.77, "HSE06-D3(BJ)": -1.65, "rev-vdW-DF2": -1.42, "RPBE": 1.02, "ωB97M-V": -1.83}], "agreement": {"margin": 0.03, "all methods but RPBE": {"on_each_member's_sign": {"agree": 3, "disagree": 0}, "on_each_pair's_order": {"agree": 2, "disagree": 0, "too_close_to_tell": 1}}, "all methods": {"on_each_member's_sign": {"agree": 0, "disagree": 3}, "on_each_pair's_order": {"agree": 2, "disagree": 0, "too_close_to_tell": 1}}, "HSE06-D3(BJ) against r²SCAN+rVV10": {"on_each_member's_sign": {"agree": 3, "disagree": 0}, "on_each_pair's_order": {"agree": 2, "disagree": 0, "too_close_to_tell": 1}, "mean_difference": 0.12, "mean_absolute_difference_as_percent_of_the_mean_size": 7.8, "mean_absolute_difference_in_changes_between_members_as_percent_of_their_mean_size": 0.0}, "rev-vdW-DF2 against r²SCAN+rVV10": {"on_each_member's_sign": {"agree": 3, "disagree": 0}, "on_each_pair's_order": {"agree": 2, "disagree": 0, "too_close_to_tell": 1}, "mean_difference": 0.32, "mean_absolute_difference_as_percent_of_the_mean_size": 20.8, "mean_absolute_difference_in_changes_between_members_as_percent_of_their_mean_size": 19.4}, "ωB97M-V against r²SCAN+rVV10": {"on_each_member's_sign": {"agree": 2, "disagree": 0}, "on_each_pair's_order": {"agree": 1, "disagree": 0}, "mean_difference": 0.05, "mean_absolute_difference_as_percent_of_the_mean_size": 7.7, "mean_absolute_difference_in_changes_between_members_as_percent_of_their_mean_size": 32.8}, "RPBE against r²SCAN+rVV10": {"on_each_member's_sign": {"agree": 0, "disagree": 3}, "on_each_pair's_order": {"agree": 2, "disagree": 0, "too_close_to_tell": 1}, "mean_difference": 2.66, "mean_absolute_difference_as_percent_of_the_mean_size": 173.1, "mean_absolute_difference_in_changes_between_members_as_percent_of_their_mean_size": 61.2}}}, {"quantity": "the reaction energy, in eV", "methods_and_checks": ["Plane-wave PAW DFT on slabs in the DFT code, with no zero-point terms. A learned potential proposed the structures, r²SCAN+rVV10 converged them, and any other method is a single point on those. This sort of step missed our check against measurements. Against 4 measured apparent activation energies, of silanes with silica's OH and of water with Al–CH₃, with zero-point terms added, r²SCAN+rVV10 was off by 0.27 eV on average (31% of their mean size), and too low in 2. On the same structures the error was 0.26 eV (30%) in HSE06-D3(BJ), 0.28 eV (33%) in rev-vdW-DF2, 0.48 eV (56%) in RPBE. Of 5 differences over 0.3 eV between those cases, r²SCAN+rVV10 had the right sign in 3, and was off by 0.45 eV (55%) on average. One reference was measured in supercritical CO₂, and one is our slope through two measured rates. No barrier of a metal precursor, or on a nitride, was checked. As a rough test of energies, one molecule's ligand exchanges in r²SCAN+rVV10 released this share of a whole cycle's measured heat, which includes the film's condensation: 72% for Al₂O₃. RPBE has no dispersion term, so can put a state that dispersion binds, as it does a large adsorbed molecule, far too high. The methods' agreement is therefore also counted without it."], "members": [{"member": "Hf", "note": "Its own record lists a doubt. Its largest rise ends at a product far above its lowest.", "r²SCAN+rVV10": -2.43, "HSE06-D3(BJ)": -2.35, "rev-vdW-DF2": -1.92, "RPBE": 0.13}, {"member": "Ti", "note": "Its value was withheld."}, {"member": "Zr", "note": "Its own record lists a doubt. Its largest rise ends at a product far above its lowest.", "r²SCAN+rVV10": -2.47, "HSE06-D3(BJ)": -2.39, "rev-vdW-DF2": -1.99, "RPBE": 0.07, "ωB97M-V": -2.63}], "agreement": {"margin": 0.03, "all methods but RPBE": {"on_each_member's_sign": {"agree": 2, "disagree": 0}, "on_each_pair's_order": {"agree": 1, "disagree": 0}}, "all methods": {"on_each_member's_sign": {"agree": 0, "disagree": 2}, "on_each_pair's_order": {"agree": 1, "disagree": 0}}, "HSE06-D3(BJ) against r²SCAN+rVV10": {"on_each_member's_sign": {"agree": 2, "disagree": 0}, "on_each_pair's_order": {"agree": 1, "disagree": 0}, "mean_difference": 0.08, "mean_absolute_difference_as_percent_of_the_mean_size": 3.3, "mean_absolute_difference_in_changes_between_members_as_percent_of_their_mean_size": 0.0}, "rev-vdW-DF2 against r²SCAN+rVV10": {"on_each_member's_sign": {"agree": 2, "disagree": 0}, "on_each_pair's_order": {"agree": 1, "disagree": 0}, "mean_difference": 0.495, "mean_absolute_difference_as_percent_of_the_mean_size": 20.2, "mean_absolute_difference_in_changes_between_members_as_percent_of_their_mean_size": 75.0}, "RPBE against r²SCAN+rVV10": {"on_each_member's_sign": {"agree": 0, "disagree": 2}, "on_each_pair's_order": {"agree": 1, "disagree": 0}, "mean_difference": 2.55, "mean_absolute_difference_as_percent_of_the_mean_size": 104.1, "mean_absolute_difference_in_changes_between_members_as_percent_of_their_mean_size": 50.0}}}]}